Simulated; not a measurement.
{"material": "amorphous SiO₂/largely crystalline HfO₂ with an oxide layer of 50% Mg and 50% Nb, at 10.9×10¹⁴ cations/cm²", "family": "thinner and thicker dipole layers between amorphous silica and largely crystalline hafnia", "design": {"dopant": "Mg", "codopant": "Nb", "share": 50, "cations": 12}, "added_cations_1e14_per_cm2": {"Mg": 5.44, "Nb": 5.44}, "method": "Learned potentials made this structure. NEP89 quenched the two films, and PET-MAD relaxed them, and then, with every mass set to 25 u, melted the middle of the stack at 5000 K, held it at 3200 K for 4.5 ps, cooled it to 1400 K in 9 ps and then to 100 K, and relaxed it. r²SCAN at 500 eV (PAW, Γ point, dipole correction) then relaxed it for up to 12 steps, towards 0.12 eV/Å. Atoms tagged 0 stayed where the potentials put them, and those tagged 2 moved as one body. The undoped stacks' and crystalline oxides' values were calculated beforehand in the DFT code, with the same PAW files. A threshold shift is the vacuum step of a blank, which is the same stack with a layer of HfO₂, less this stack's. The blank's layer has as many cations as this one. What HSE06 adds to the blank is taken from a blank with eight. No cell was tested for whether bonds still join the silica to the hafnia.", "check_against_measurements": "At this dose the method failed its check. With La, Al and Y, mean shifts from the blank were 0.37 V off, where predicting no shift gives 0.29, though the three came out in the measured order. From the stack with no layer, which wasn't the check's zero, they were 0.20 V off. The measured values were interpolated or scaled from other doses, and the other elements and quantities are unchecked at this one. Measured with Mg alone, in other stacks: −0.2 V (Ritzenthaler et al., ICICDT 2015) and −0.5 V (Sato et al., VLSI Symposium 2008), both at unknown doses. No measured shift was compared for Nb.", "limits": "There is no silicon channel, gate metal or fixed charge, and the layer was put at the interface by hand. The potentials have no explicit long-range electrostatics. PET-MAD's energies favour large dipoles more than r²SCAN's do, so it probably exaggerates differences between layers. The slab's free faces can set its gap. The melt's height is fixed by an assumed volume for each oxide, which the added thickness mostly repeats.", "note": "This is one small glass. Its step scatters from glass to glass by 0.6 to 1.2 V, depending on the layer, so only the mean of many is a prediction. A state's shares are as the DFT code divides it among the atoms, and another division would give other shares.", "zero_of_the_shifts": "The blank only adds HfO₂ to HfO₂, which should shift nothing, yet its vacuum step lies 0.41 ± 0.05 V from that of the stack with no layer, for an unknown cause. So the zero of these shifts is unsure by about that much, and those from the blank were mostly more negative than the measured ones. This layer's mean shift is negative from the blank and positive from the stack with no layer, so the calculation doesn't show which way it moves a threshold.", "threshold_shift_of_all_cells_V": {"mean": -0.16, "standard_error": 0.075, "cells": 128, "mean_from_the_stack_with_no_layer": 0.25}, "r2SCAN": {"vacuum_step_hafnia_less_silica_eV": -1.325, "slab_gap_eV": 3.088, "highest_filled_state_shares": {"Si": 0.01, "O": 0.95, "Hf": 0.03, "Mg": 0.01, "Nb": 0.01}, "lowest_empty_state_shares": {"Si": 0.0, "O": 0.31, "Hf": 0.03, "Mg": 0.01, "Nb": 0.65}, "threshold_shift_V": -0.79, "largest_force_left_eV_per_angstrom": 0.108, "dopants": {"Mg": {"effective_coordination_number": 4.57, "oxygen_bond_angstrom": 2.036, "share_of_its_oxygens_on_Si": 0.12, "share_of_its_oxygens_on_Hf": 0.68}, "Nb": {"effective_coordination_number": 4.88, "oxygen_bond_angstrom": 1.927, "share_of_its_oxygens_on_Si": 0.23, "share_of_its_oxygens_on_Hf": 0.46}}, "Si_O_Si_bridges": 43, "oxygens_on_one_Si": 10, "O_O_bonds": 0}, "structure_from_the_learned_potentials": {"cell_angstrom": [10.5, 10.5, 30.0], "elements": "Si O Si O Si O Si Si O O O Si O Si O O O Si O O O O Si O Si O O O O Si O O O O O O Si Si Si Si Si O O O O O Si O O O O O O O O O Si O O O Si Si O O O Si O Si O O Si Si O O Hf Hf O O Hf O Hf O O O O Hf Hf O Hf O Hf O O Hf O O O O O Hf O Hf O O O O Hf O O O O Hf O O Hf O O Hf Hf O O Hf O Hf Hf O Hf O O O Hf O O O Hf O O O O O O Hf Hf O O O Mg O Nb Mg Nb O O O O Mg Nb O Mg O O O O O O Mg Nb O O Mg O O O O O Nb Nb", "tags": "010100001111110111111101100110010010111010000111100000100001010011010010121221122121122112221112211121211111221211112211122212121221221222121222111111111111111111111111111111111", "positions_angstrom": [[3.743, 9.258, 7.202], [4.952, 4.23, 10.743], [0.996, 9.025, 6.36], [4.765, 1.625, 10.893], [5.669, 6.847, 7.368], [3.729, 0.395, 7.416], [1.188, 6.043, 6.041], [9.689, 3.949, 5.81], [9.066, 1.305, 12.954], [10.399, 7.009, 12.076], [0.26, 2.105, 14.638], [8.626, 0.334, 8.881], [1.292, 7.254, 9.9], [1.33, 3.876, 10.884], [6.398, 7.084, 8.793], [1.949, 10.346, 12.93], [6.831, 0.101, 11.839], [8.973, 7.769, 12.115], [0.242, 4.398, 9.779], [8.956, 0.679, 10.407], [5.671, 8.362, 14.525], [2.62, 3.13, 10.187], [3.985, 4.706, 6.162], [9.136, 3.857, 13.41], [5.242, 0.471, 11.896], [5.349, 4.508, 5.237], [6.988, 3.467, 7.07], [0.651, 2.895, 11.994], [2.46, 7.831, 12.153], [10.188, 5.199, 8.475], [9.614, 4.097, 7.437], [4.238, 9.702, 11.657], [8.946, 6.193, 8.76], [3.477, 3.138, 6.401], [1.851, 5.266, 11.592], [4.702, 2.614, 8.483], [5.143, 4.624, 12.336], [2.068, 10.138, 14.558], [4.249, 2.924, 10.045], [4.295, 1.884, 7.098], [10.101, 2.608, 13.238], [2.595, 9.152, 6.053], [4.532, 5.652, 7.413], [8.241, 4.316, 5.104], [0.747, 9.041, 7.971], [6.587, 4.374, 12.94], [1.369, 6.793, 11.465], [8.365, 9.126, 8.745], [8.237, 7.342, 13.47], [8.18, 1.117, 6.066], [0.695, 7.567, 5.694], [9.844, 1.242, 8.076], [0.072, 10.287, 5.872], [0.232, 5.026, 5.224], [1.8, 9.727, 10.417], [2.716, 5.594, 5.637], [6.854, 4.629, 5.919], [5.634, 1.477, 6.286], [7.288, 1.22, 8.477], [4.655, 6.136, 12.749], [9.772, 1.103, 6.424], [8.474, 0.254, 11.878], [5.046, 8.304, 6.865], [3.22, 8.6, 8.595], [8.056, 7.477, 10.815], [7.972, 7.499, 9.199], [6.85, 6.189, 6.429], [1.726, 8.65, 9.201], [0.929, 5.877, 7.652], [10.278, 2.436, 5.626], [2.627, 9.45, 11.787], [7.044, 1.832, 6.981], [3.936, 9.208, 17.894], [2.979, 3.046, 22.883], [5.174, 2.91, 20.568], [1.73, 6.537, 24.469], [5.833, 4.792, 24.893], [3.838, 5.075, 17.843], [9.842, 0.729, 19.142], [0.584, 4.788, 24.896], [1.731, 3.04, 24.469], [4.188, 1.312, 21.246], [8.228, 3.039, 22.884], [6.815, 1.677, 21.058], [5.845, 8.346, 21.195], [9.642, 8.288, 23.365], [6.98, 3.04, 24.47], [10.249, 8.208, 21.31], [9.308, 3.574, 17.276], [0.586, 8.288, 24.89], [4.393, 8.292, 23.365], [5.507, 10.041, 23.08], [8.257, 2.306, 15.857], [10.368, 6.306, 16.984], [6.897, 6.015, 15.252], [0.586, 1.29, 24.892], [8.227, 6.543, 22.883], [2.883, 1.35, 18.064], [3.207, 3.371, 19.913], [3.278, 5.298, 19.756], [3.026, 4.793, 24.841], [6.508, 6.288, 20.985], [0.256, 6.536, 23.08], [8.67, 2.437, 18.93], [3.098, 8.488, 20.522], [9.054, 10.198, 17.492], [6.916, 10.212, 21.106], [7.946, 7.018, 19.877], [0.258, 3.04, 23.079], [2.977, 10.039, 22.882], [6.685, 7.834, 17.262], [9.643, 4.788, 23.366], [9.526, 4.761, 21.26], [6.85, 4.324, 20.5], [9.457, 0.569, 15.657], [7.265, 4.274, 17.205], [8.277, 1.293, 24.841], [1.729, 10.038, 24.466], [8.331, 8.417, 18.226], [9.543, 1.427, 21.193], [1.058, 4.337, 16.808], [9.643, 1.29, 23.366], [5.835, 1.29, 24.895], [6.979, 6.541, 24.468], [8.452, 3.104, 20.803], [3.028, 8.29, 24.84], [10.127, 6.487, 20.266], [3.027, 1.292, 24.834], [5.109, 6.617, 19.406], [8.274, 4.791, 24.838], [4.393, 4.791, 23.366], [8.335, 9.844, 19.822], [8.278, 8.291, 24.841], [8.227, 10.042, 22.884], [7.662, 4.207, 14.698], [5.507, 3.04, 23.081], [2.978, 6.54, 22.883], [5.836, 8.293, 24.892], [4.644, 4.942, 21.275], [0.254, 10.039, 23.08], [1.528, 6.006, 20.053], [4.395, 1.29, 23.364], [6.981, 10.04, 24.47], [5.506, 6.542, 23.078], [7.881, 9.865, 15.033], [9.72, 5.145, 18.524], [1.378, 9.356, 21.236], [5.056, 0.88, 13.47], [4.506, 0.609, 17.937], [5.98, 10.261, 14.796], [3.915, 7.149, 14.221], [3.013, 8.804, 14.686], [4.45, 6.359, 15.816], [4.071, 3.53, 13.07], [5.46, 2.192, 18.656], [5.964, 5.87, 17.147], [2.672, 5.311, 16.326], [5.353, 0.874, 16.295], [1.61, 2.249, 16.268], [0.628, 9.999, 15.257], [10.158, 7.657, 18.568], [1.78, 6.84, 16.896], [2.837, 0.967, 15.131], [9.199, 9.36, 12.213], [2.458, 5.963, 14.457], [2.495, 1.606, 20.144], [4.252, 2.427, 14.547], [3.164, 3.394, 15.712], [9.041, 7.697, 16.297], [6.515, 2.527, 16.972], [1.102, 0.297, 19.944], [0.002, 1.75, 17.333], [9.336, 4.986, 15.789], [5.577, 10.173, 19.462], [5.823, 3.137, 15.163], [7.439, 7.783, 15.132], [4.563, 8.473, 19.509]]}, "structure_after_r2SCAN": {"cell_angstrom": [10.5, 10.5, 30.0], "elements": "Si O Si O Si O Si Si O O O Si O Si O O O Si O O O O Si O Si O O O O Si O O O O O O Si Si Si Si Si O O O O O Si O O O O O O O O O Si O O O Si Si O O O Si O Si O O Si Si O O Hf Hf O O Hf O Hf O O O O Hf Hf O Hf O Hf O O Hf O O O O O Hf O Hf O O O O Hf O O O O Hf O O Hf O O Hf Hf O O Hf O Hf Hf O Hf O O O Hf O O O Hf O O O O O O Hf Hf O O O Mg O Nb Mg Nb O O O O Mg Nb O Mg O O O O O O Mg Nb O O Mg O O O O O Nb Nb", "tags": "010100001111110111111101100110010010111010000111100000100001010011010010121221122121122112221112211121211111221211112211122212121221221222121222111111111111111111111111111111111", "positions_angstrom": [[3.743, 9.258, 7.202], [4.875, 4.314, 10.648], [0.996, 9.025, 6.36], [4.759, 1.695, 10.874], [5.669, 6.847, 7.368], [3.729, 0.395, 7.416], [1.188, 6.043, 6.041], [9.689, 3.949, 5.81], [9.017, 1.335, 12.943], [10.389, 7.056, 12.079], [0.107, 2.23, 14.64], [8.622, 0.33, 8.875], [1.279, 7.289, 9.898], [1.313, 3.91, 10.889], [6.398, 7.084, 8.793], [1.87, 10.474, 12.864], [6.782, 0.152, 11.838], [8.95, 7.788, 12.1], [0.226, 4.412, 9.781], [8.932, 0.665, 10.406], [5.529, 8.433, 14.344], [2.578, 3.138, 10.176], [3.985, 4.706, 6.162], [8.995, 3.912, 13.31], [5.2, 0.546, 11.89], [5.349, 4.508, 5.237], [6.988, 3.467, 7.07], [0.608, 2.958, 12.008], [2.422, 7.925, 12.134], [10.188, 5.199, 8.475], [9.614, 4.097, 7.437], [4.185, 9.783, 11.641], [8.946, 6.193, 8.76], [3.477, 3.138, 6.401], [1.843, 5.313, 11.564], [4.702, 2.614, 8.483], [5.002, 4.692, 12.246], [1.926, 10.247, 14.5], [4.211, 2.965, 10.017], [4.295, 1.884, 7.098], [10.003, 2.691, 13.206], [2.595, 9.152, 6.053], [4.532, 5.652, 7.413], [8.241, 4.316, 5.104], [0.747, 9.041, 7.971], [6.426, 4.364, 12.859], [1.352, 6.839, 11.461], [8.365, 9.13, 8.708], [8.179, 7.314, 13.412], [8.18, 1.117, 6.066], [0.695, 7.567, 5.694], [9.844, 1.242, 8.076], [0.072, 10.287, 5.872], [0.232, 5.026, 5.224], [1.776, 9.79, 10.373], [2.716, 5.594, 5.637], [6.854, 4.629, 5.919], [5.634, 1.477, 6.286], [7.288, 1.22, 8.477], [4.536, 6.201, 12.654], [9.772, 1.103, 6.424], [8.424, 0.27, 11.878], [5.046, 8.304, 6.865], [3.22, 8.6, 8.595], [8.061, 7.508, 10.786], [7.976, 7.505, 9.178], [6.85, 6.189, 6.429], [1.726, 8.672, 9.198], [0.929, 5.877, 7.652], [10.278, 2.436, 5.626], [2.576, 9.551, 11.76], [7.044, 1.832, 6.981], [3.493, 9.304, 17.851], [2.339, 3.149, 22.752], [4.618, 3.025, 20.445], [1.091, 6.641, 24.338], [5.194, 4.896, 24.762], [3.664, 5.17, 17.668], [9.383, 0.822, 19.014], [-0.056, 4.892, 24.764], [1.091, 3.143, 24.338], [3.595, 1.452, 21.114], [7.589, 3.143, 22.752], [6.244, 1.803, 20.931], [5.522, 8.489, 21.055], [9.002, 8.391, 23.234], [6.341, 3.144, 24.339], [9.711, 8.319, 21.188], [8.993, 3.668, 17.223], [-0.054, 8.392, 24.758], [3.753, 8.395, 23.234], [4.868, 10.145, 22.948], [8.004, 2.371, 15.72], [10.172, 6.365, 16.942], [6.702, 6.047, 15.114], [-0.054, 1.394, 24.761], [7.588, 6.646, 22.752], [2.486, 1.443, 17.898], [2.702, 3.486, 19.657], [2.847, 5.402, 19.535], [2.387, 4.897, 24.71], [6.083, 6.417, 20.849], [-0.383, 6.64, 22.948], [8.174, 2.495, 18.791], [2.679, 8.657, 20.602], [8.83, 10.233, 17.347], [6.514, 10.352, 20.927], [7.527, 7.05, 19.705], [-0.381, 3.144, 22.948], [2.337, 10.143, 22.75], [6.443, 7.893, 17.046], [9.004, 4.892, 23.235], [8.956, 4.842, 21.138], [6.299, 4.433, 20.359], [9.26, 0.654, 15.547], [7.002, 4.344, 17.11], [7.638, 1.397, 24.71], [1.09, 10.142, 24.335], [8.038, 8.46, 18.077], [8.896, 1.458, 21.077], [0.887, 4.487, 16.788], [9.004, 1.394, 23.234], [5.195, 1.394, 24.764], [6.339, 6.644, 24.337], [7.872, 3.186, 20.659], [2.388, 8.394, 24.709], [9.718, 6.546, 20.209], [2.387, 1.395, 24.703], [4.612, 6.792, 19.369], [7.635, 4.895, 24.707], [3.753, 4.895, 23.235], [7.849, 9.934, 19.581], [7.638, 8.394, 24.71], [7.587, 10.145, 22.753], [7.492, 4.232, 14.591], [4.867, 3.144, 22.95], [2.338, 6.644, 22.752], [5.196, 8.396, 24.761], [4.064, 5.026, 21.138], [-0.385, 10.143, 22.948], [1.128, 6.126, 19.979], [3.755, 1.394, 23.232], [6.341, 10.144, 24.339], [4.867, 6.646, 22.947], [7.721, 9.905, 14.914], [9.437, 5.192, 18.465], [0.858, 9.486, 21.17], [4.958, 0.992, 13.441], [4.127, 0.698, 17.798], [5.821, 10.326, 14.768], [3.771, 7.282, 14.079], [2.882, 8.927, 14.633], [4.257, 6.475, 15.671], [3.898, 3.601, 12.932], [4.999, 2.308, 18.534], [5.732, 5.913, 16.954], [2.484, 5.448, 16.169], [5.192, 0.895, 16.273], [1.374, 2.391, 16.264], [0.46, 10.115, 15.15], [9.84, 7.694, 18.507], [1.572, 6.95, 16.823], [2.692, 1.061, 15.108], [9.146, 9.38, 12.231], [2.266, 6.132, 14.323], [2.003, 1.718, 19.92], [4.033, 2.542, 14.447], [2.867, 3.541, 15.513], [8.837, 7.729, 16.199], [6.246, 2.586, 16.944], [0.603, 0.424, 19.876], [-0.319, 1.878, 17.301], [9.125, 5.036, 15.73], [5.072, 10.345, 19.392], [5.553, 3.256, 15.14], [7.274, 7.811, 15.002], [4.085, 8.633, 19.498]]}, "run_times": ["melt and quench of 2 cells with the learned potential PET-MAD, 64 runs (177 atoms): 2,523 to 6,088 s each on 4 vCPUs (AMD EPYC, Intel Xeon).", "r²SCAN relaxation, 128 runs (177 atoms): 108 to 919 s each on 16 vCPUs (AMD EPYC, Intel Xeon).", "HSE06 single point, 4 runs (177 atoms): 481 to 632 s each on 16 vCPUs (AMD EPYC)."]}